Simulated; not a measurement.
{"formula": "ThNBr", "space_group": "P4/nmm", "property": "Seebeck coefficient against doping and temperature", "of": {"carriers": "electrons"}, "method": {"name": "Boltzmann equation at a constant relaxation time, on HSE06's bands with spin–orbit coupling, as our own script fitted them to its levels and r²SCAN's", "program": "The DFT code and BoltzTraP2 26.3.1", "known_error": "In our only tests with gaps over 1 eV in r²SCAN, on three oxides and TiCoSb, whose gaps reach 2.2 eV, it fell short of all 14 measured coefficients, typically by a third."}, "notes": ["BoltzTraP2 interpolated the bands from 305 k-points that symmetry leaves distinct, and misses further points near the edges by about 1 meV.", "Each mass is that of one parabolic band with as many electrons and the same conductivity or Seebeck coefficient.", "The values without an axis are for grains of all orientations side by side.", "While one sign of carrier conducts, the coefficient depends on how the relaxation time changes with energy, and not on its length. The second set of values has scattering in proportion to the density of states, which in doped crystals missed measurements by more, nearly always falling short, and sometimes had the wrong sign.", "The highest power factor is sought among the dopings of 10¹⁷ to 10²¹ per cm³ that give the coefficient the carriers' own sign, and leave the Fermi level within 0.5 eV of the gap.", "Doping only moves the Fermi level in the static crystal's bands, which is crude at 10²¹ per cm³. Phonon drag and polarons are left out, and whether the crystal can be so doped or so heated isn't calculated.", "The remaining notes are on the crystal's structure and ground state.", "The gap in r²SCAN+rVV10 is typically 20 to 30% too narrow, by our tests."], "caution": "Some of these results are doubtful; see the notes after them.", "structure": {"origin_choice": 2, "cell": {"a": 4.093, "c": 7.585}, "sites": [["Th", "2c", 0.25, 0.25, 0.1514], ["N", "2a", 0.75, 0.25, 0], ["Br", "2c", 0.25, 0.25, 0.6334]], "relaxed_in": "r²SCAN+rVV10", "starting_structure": "a calculated one from the Materials Project"}, "values": {"net_doping_per_cm3": [1e+18, 1e+19, 1e+20, 1e+21], "seebeck_coefficient_microvolt_per_K": {"300 K": [-428, -236, -82, null], "600 K": [-519, -323, -145, null], "900 K": [-573, -376, -188, -49]}, "seebeck_coefficient_with_scattering_by_density_of_states_microvolt_per_K": {"300 K": [-380, -191, -52, null], "600 K": [-468, -273, -102, null], "900 K": [-520, -323, -140, -14]}, "seebeck_coefficient_by_axis_microvolt_per_K": {"a": {"300 K": [-430, -237, -82, null], "600 K": [-521, -325, -146, null], "900 K": [-576, -379, -192, -53]}, "c": {"300 K": [-424, -232, -80, null], "600 K": [-514, -318, -139, null], "900 K": [-562, -364, -174, -16]}}, "conductivity_over_relaxation_time_1e18_per_ohm_m_s": {"300 K": [0.048, 0.48, 4.6, null], "600 K": [0.046, 0.46, 4.4, null], "900 K": [0.044, 0.44, 4.3, 32]}, "conductivity_over_relaxation_time_by_axis_1e18_per_ohm_m_s": {"a": {"300 K": [0.057, 0.57, 5.5, null], "600 K": [0.056, 0.55, 5.4, null], "900 K": [0.054, 0.54, 5.2, 42]}, "c": {"300 K": [0.029, 0.29, 2.6, null], "600 K": [0.027, 0.27, 2.5, null], "900 K": [0.025, 0.25, 2.4, 11]}}, "fermi_level_above_the_conduction_band_bottom_eV": {"300 K": [-0.06, 0.0, 0.12, null], "600 K": [-0.18, -0.06, 0.1, null], "900 K": [-0.32, -0.14, 0.07, 0.49]}, "conductivity_mass_in_electron_masses": {"300 K": [0.59, 0.59, 0.62, null], "600 K": [0.61, 0.61, 0.63, null], "900 K": [0.64, 0.64, 0.66, 0.89]}, "seebeck_mass_in_electron_masses": {"300 K": [0.6, 0.6, 0.61, null], "600 K": [0.61, 0.61, 0.62, null], "900 K": [0.62, 0.62, 0.62, 0.55]}, "highest_power_factor_over_relaxation_time_1e10_W_per_m_K2_s": {"300 K": 3.3, "600 K": 9.4, "900 K": 16}, "doping_at_that_power_factor_per_cm3": {"300 K": 4e+19, "600 K": 1e+20, "900 K": 2e+20}, "seebeck_coefficient_at_that_power_factor_microvolt_per_K": {"300 K": -136, "600 K": -130, "900 K": -144}, "gap_of_these_bands_eV": 3.62}, "ground_state": {"method": "r²SCAN+rVV10", "program": "dft", "energy_above_hull_meV_per_atom": 0, "magnetic_order": "none"}, "notes_on_the_results": {"notes": ["The bands are r²SCAN's, corrected by a fit to HSE06's own levels at 53 k-points. Near the edges the fit misses a point that is left out of it by about 3 meV, on average.", "The bands have a gap of 3.62 eV, against a gap of 2.88 eV in r²SCAN with spin–orbit coupling. HSE06 places f bands only roughly, so these results would be unreliable if the narrow f bands of Th lay near a band edge, which this calculation doesn't tell.", "Within 0.3 eV of their bottom, the conduction bands have minima at Γ (one valley).", "A null Seebeck coefficient at one doping is where the Fermi level would lie over 0.5 eV beyond the gap, which wasn't calculated.", "The remaining notes are on the crystal's structure and ground state.", "The crystal's strongest bonds, judged by their lengths, formed layers before its relaxation, and now form a three-dimensional network."]}, "run_times": {"this_property": ["r²SCAN single point, 2 runs (6 atoms): 5 s (64 k-points) and 7 s (294 k-points) on 4 vCPUs (AMD EPYC).", "r²SCAN single point with band energies, 2 runs (6 atoms, 64 k-points): 6 s (bands at 10 k-points) and 8 s (bands at 67 k-points) on 4 vCPUs (AMD EPYC).", "r²SCAN+SOC single point with band energies, 2 runs (6 atoms, 64 k-points): 13 s (bands at 12 k-points) and 19 s (bands at 40 k-points) on 4 vCPUs (AMD EPYC).", "r²SCAN+SOC single point with band energies, 3 runs (6 atoms, 64 k-points): from 8 s (bands at 84 k-points) to 13 s (bands at 163 k-points) on 16 vCPUs (AMD EPYC), summing to 30 s.", "Gaussian-process model of a hybrid's correction to the bands, 3 runs: 1 to 2 s each on 4 vCPUs (Intel Xeon), summing to 4 s.", "HSE06+SOC single point with band energies, 2 runs (6 atoms, 75 k-points, light settings): 43 s (bands at 23 k-points) and 51 s (bands at 18 k-points) on 16 vCPUs (AMD EPYC).", "BoltzTraP2, band interpolation and Boltzmann transport (6 atoms, 8 bands, 305 irreducible k-points): 6 s on 4 vCPUs (Intel Xeon).", "BoltzTraP2, band interpolation and search for valleys (6 atoms, 8 bands, 305 irreducible k-points): 3 s on 4 vCPUs (Intel Xeon).", "Together these used 38 vCPU-minutes."]}}